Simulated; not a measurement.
{"material": "HfSiSe", "space_group": "P4/nmm (129)", "method": "Plane-wave PAW DFT in our DFT code, on a perfect, fully ordered crystal, which may really be disordered, or stable only at another pressure or temperature. The main method, r²SCAN, relaxed it at 0 K within its space group, and searched its primitive cell for a lower electronic or magnetic state. Its Fermi surface is in r²SCAN, PBEsol, LAK (the meta-GGA of Lebeda, Aschebrock and Kümmel), HSE06 and r²SCAN with spin–orbit coupling, all from that structure and any moments, with no further search. Spin–orbit coupling is left out unless it's named. The interpolated bands were cut into sheets at a row of energies, for a thermal mean at 295 K, and Chambers's formula was summed over the electrons' semiclassical orbits on them, without magnetic breakdown. Except in any section on phonons, the scattering isn't calculated. Every state is assumed to have either the same mean free path λ or the same relaxation time, whose size then cancels from the weak-field Hall coefficient. In r²SCAN with spin–orbit coupling the sheets are the program's coarser ones, since the run with the usual ones failed. The Hall tensors for assumed scattering in r²SCAN with spin–orbit coupling, at 295 K, and any bands' parts of them, come instead from further runs, in which our own code summed the weak-field limit of Chambers's formula over the sheets' triangles, with no orbits. Those sheets were cut at the usual accuracy, though in r²SCAN with spin–orbit coupling without the program's optional refinement.", "definitions": "The Hall tensor R is that of E = (R B) × J, and is negative for electrons. Its mean is a third of its trace. The Hall density is 1/|eR|, from that mean, and counts the carriers only for a single round pocket. ρλ is the resistivity times an equal path, and its mean is that of the mean conductivity. The Hall mobility is the size of the mean R over the mean resistivity, so in an anisotropic metal it mixes directions. It's left out where the anisotropy is extreme, or puts it above the mobility for every choice of axes. The ballistic conductance is per area of the named plane. x lies along a, y in the plane of a and b, and z at right angles to both.", "tests": "Our tests, as shares of a Hall tensor's largest component (or of 0.5e-10 m³/C, if that is more), for assumed scattering: in the main method, finer meshes and sheets moved about 4,000 metals' tensors at 0 K by a median 0.3%, about one in 100 by over 10%, and the worst by 56%. Our own sum over the triangles stands in for the orbits where the usual sheets failed, where ρλ differs over tenfold between directions, or where the tensors at 0 and 295 K lie very far apart. In PBEsol, VASP with BoltzTraP2 repeated 131 cells of up to 8 atoms within a median 2.5% for equal paths and 5% for equal times, though a tenth were over about 20% off, and the worst 73%. The finer settings moved the mean transverse magnetoresistance at 100 T nm by a median 0.3% of itself and up to 20%, where it's over 0.001%. HSE06's k-mesh is twice as coarse as the others', and neither it nor the phonons' meshes were tested.", "lab_check": "Our Hall coefficients missed their lab check, which was fixed beforehand for equal paths. In 15 nonmagnetic compounds at room temperature, two of them silicides and none an aluminide, the main method's differed from the measured ones by a median 59%, with one sign wrong, and 5 of 14 elements' signs were wrong too. For equal times the compounds' differed by 57%, with no sign wrong. With the phonons' own scattering they differed by 39%, with no sign wrong, in the 14 that gave a value. Most of the measurements are of films or were read off figures, and three doubtful ones were left out. Other studies of three of our worst misses, which we looked for only afterwards, differ from those used by up to tenfold and lie nearer to ours, so these figures may overstate our errors up to twofold.", "series": ["Crystals in P4/nmm with 2 Hf, 2 Si and 2 X in the primitive cell: Hall coefficients"], "doubts": ["Some of these results are doubtful; see the notes after them."], "with_the_phonons'_scattering": "Its phonons weren't calculated, so its stability is unchecked too.", "Hall_coefficient_at_295_K_for_assumed_scattering_1e-10_m3_C": {"r²SCAN": {"equal_mean_free_paths": {"field along a": -28.4, "field along c": 1.58, "mean": -18.4}, "equal_relaxation_times": {"field along a": -14.2, "field along c": 3.17, "mean": -8.42}}, "PBEsol": {"equal_mean_free_paths": {"field along a": -30.9, "field along c": 1.65, "mean": -20.1}, "equal_relaxation_times": {"field along a": -15.5, "field along c": 3.35, "mean": -9.22}}, "LAK": {"equal_mean_free_paths": {"field along a": -25.9, "field along c": 1.52, "mean": -16.8}, "equal_relaxation_times": {"field along a": -12.3, "field along c": 3.23, "mean": -7.12}}, "HSE06": {"equal_mean_free_paths": {"field along a": -28.2, "field along c": 1.62, "mean": -18.3}, "equal_relaxation_times": {"field along a": -13.6, "field along c": 3.21, "mean": -7.97}}, "r²SCAN with spin–orbit coupling": {"equal_mean_free_paths": {"field along a": -29.2, "field along c": 1.87, "mean": -18.9}, "equal_relaxation_times": {"field along a": -15.4, "field along c": 3.55, "mean": -9.11}}}, "its_mean_for_equal_paths": {"sign": "All 5 methods with a value have it negative, though they share that assumption.", "range_across_methods_1e-10_m3_C": 3.3, "as_percent_of_their_mean_size": 18.0}, "from_that_mean": {"r²SCAN": {"sign": "as of electrons", "Hall_density_1e22_per_cm3": 0.339, "Hall_density_per_atom": 0.0655, "Hall_mobility_for_each_nm_of_path_cm2_V_s": 5.85}, "PBEsol": {"sign": "as of electrons", "Hall_density_1e22_per_cm3": 0.311, "Hall_density_per_atom": 0.06, "Hall_mobility_for_each_nm_of_path_cm2_V_s": 6.38}, "LAK": {"sign": "as of electrons", "Hall_density_1e22_per_cm3": 0.372, "Hall_density_per_atom": 0.0718, "Hall_mobility_for_each_nm_of_path_cm2_V_s": 5.35}, "HSE06": {"sign": "as of electrons", "Hall_density_1e22_per_cm3": 0.341, "Hall_density_per_atom": 0.066, "Hall_mobility_for_each_nm_of_path_cm2_V_s": 5.75}, "r²SCAN with spin–orbit coupling": {"sign": "as of electrons", "Hall_density_1e22_per_cm3": 0.331, "Hall_density_per_atom": 0.0639, "Hall_mobility_for_each_nm_of_path_cm2_V_s": 5.76}}, "by_band_in_r²SCAN_for_equal_paths": {"about": "The bands near the Fermi level, upwards in energy, but for those with next to no part. Two that a screw axis sticks together on a face of the zone count as one.", "bands": [{"percent_of_the_conductivity": 46.3, "part_of_the_mean_Hall_coefficient_1e-10_m3_C": 16.1}, {"percent_of_the_conductivity": 53.7, "part_of_the_mean_Hall_coefficient_1e-10_m3_C": -34.5}]}, "magnetoresistance": {"about": "The rise of the resistivity in a field, in % and to no finer than 0.001, for equal paths. It depends only on the field times the path. A mean is over fields and currents along x, y and z. These values have no lab check.", "transverse_mean": {"r²SCAN": {"100 T nm": 5.3, "1000 T nm": 150.0}, "PBEsol": {"100 T nm": 4.9, "1000 T nm": 150.0}, "LAK": {"100 T nm": 5.3, "1000 T nm": 150.0}, "HSE06": {"100 T nm": 5.3, "1000 T nm": 160.0}, "r²SCAN with spin–orbit coupling": {"100 T nm": 5.1, "1000 T nm": 140.0}}, "longitudinal_mean": {"r²SCAN": {"100 T nm": 3.3, "1000 T nm": 42.0}, "PBEsol": {"100 T nm": 3.1, "1000 T nm": 41.0}, "LAK": {"100 T nm": 3.4, "1000 T nm": 43.0}, "HSE06": {"100 T nm": 3.4, "1000 T nm": 41.0}, "r²SCAN with spin–orbit coupling": {"100 T nm": 2.9, "1000 T nm": 38.0}}, "in_r²SCAN_at_100_T_nm": {"field along x": {"current along x": 1.8, "current along y": 2.3, "current along z": 8.7}, "field along y": {"current along x": 2.3, "current along y": 1.8, "current along z": 8.7}, "field along z": {"current along x": 4.9, "current along y": 4.9, "current along z": 6.4}}}, "Fermi_surface": {"r²SCAN": {"rho_lambda_1e-16_ohm_m2": {"along a": 22.5, "along c": 155.0, "mean": 31.5}, "mean_speed_1e5_m_s": 8.04, "ballistic_conductance_1e15_S_m2": {"(001)": 0.0771, "(100)": 0.303, "(110)": 0.275, "(101)": 0.287, "(111)": 0.267}}, "PBEsol": {"rho_lambda_1e-16_ohm_m2": {"along a": 22.7, "along c": 141.0, "mean": 31.5}, "mean_speed_1e5_m_s": 7.54, "ballistic_conductance_1e15_S_m2": {"(001)": 0.0825, "(100)": 0.302, "(110)": 0.274, "(101)": 0.286, "(111)": 0.267}}, "LAK": {"rho_lambda_1e-16_ohm_m2": {"along a": 22.4, "along c": 160.0, "mean": 31.4}, "mean_speed_1e5_m_s": 8.3, "ballistic_conductance_1e15_S_m2": {"(001)": 0.0753, "(100)": 0.304, "(110)": 0.276, "(101)": 0.288, "(111)": 0.269}}, "HSE06": {"rho_lambda_1e-16_ohm_m2": {"along a": 22.7, "along c": 155.0, "mean": 31.8}, "mean_speed_1e5_m_s": 8.99, "ballistic_conductance_1e15_S_m2": {"(001)": 0.0761, "(100)": 0.3, "(110)": 0.272, "(101)": 0.284, "(111)": 0.265}}, "r²SCAN with spin–orbit coupling": {"rho_lambda_1e-16_ohm_m2": {"along a": 23.4, "along c": 165.0, "mean": 32.7}, "mean_speed_1e5_m_s": 7.64, "ballistic_conductance_1e15_S_m2": {"(001)": 0.0728, "(100)": 0.289, "(110)": 0.267, "(101)": 0.274, "(111)": 0.259}}}, "at_0_K": {"Hall_coefficient_1e-10_m3_C": {"r²SCAN": {"equal_mean_free_paths": {"field along a": -29.7, "field along c": 1.74, "mean": -19.2}, "equal_relaxation_times": {"field along a": -15.7, "field along c": 3.18, "mean": -9.44}}}, "largest_change_of_a_component_with_finer_meshes_and_sheets_in_r²SCAN": {"equal_mean_free_paths": {"1e-10_m3_C": 0.045, "percent_of_the_largest_component": 0.2}, "equal_relaxation_times": {"1e-10_m3_C": 0.011, "percent_of_the_largest_component": 0.1}}}, "copper_calculated_likewise": {"Hall_coefficient_at_295_K_1e-10_m3_C": {"with_the_phonons'_scattering": {"r²SCAN": -0.399, "PBEsol": -0.389, "RPBE": -0.477}, "equal_mean_free_paths": {"r²SCAN": -0.357, "PBEsol": -0.358, "LAK": -0.35, "HSE06": -0.375}, "equal_relaxation_times": {"r²SCAN": -0.452, "PBEsol": -0.453, "LAK": -0.444, "HSE06": -0.472}}, "transverse_magnetoresistance_at_100_T_nm_percent": {"r²SCAN": 0.027, "PBEsol": 0.027, "LAK": 0.027, "HSE06": 0.028}}, "structure_in_r²SCAN": {"conventional_cell": {"lengths_A": [3.5282, 3.5282, 9.3097], "angles_deg": [90.0, 90.0, 90.0]}, "primitive_vectors_A": [[3.5282, 0.0, 0.0], [0.0, 3.5282, 0.0], [0.0, 0.0, 9.3097]], "fractional_sites": [["Hf", 0.5, 0.0, 0.2287], ["Hf", 0.0, 0.5, 0.7713], ["Si", 0.0, 0.0, 0.0], ["Si", 0.5, 0.5, 0.0], ["Se", 0.5, 0.0, 0.6485], ["Se", 0.0, 0.5, 0.3515]]}, "notes_on_the_results": {"doubts": ["In r²SCAN its ρλ differs 6.9-fold between directions, so a polycrystal's Hall coefficient can lie far from this mean."]}, "run_times": ["r²SCAN relaxation of the crystal, with a search for lower electronic states, in our DFT code (6 atoms): 162 s on 32 vCPUs (Intel Xeon).", "r²SCAN Fermi sheets at 295 K, with their orbits in a magnetic field, in our DFT code (6 atoms): 177 s on 16 vCPUs (Intel Xeon).", "r²SCAN Fermi sheets at 0 K, with their orbits in a magnetic field, in our DFT code, 2 runs (6 atoms): 30 to 42 s each on 16 vCPUs (AMD EPYC, Intel Xeon).", "PBEsol Fermi sheets at 295 K, with their orbits in a magnetic field, in our DFT code (6 atoms): 112 s on 16 vCPUs (AMD EPYC).", "LAK Fermi sheets at 295 K, with their orbits in a magnetic field, in our DFT code (6 atoms): 163 s on 16 vCPUs (Intel Xeon).", "HSE06 Fermi sheets at 295 K, with their orbits in a magnetic field, in our DFT code (6 atoms): 325 s on 16 vCPUs (Intel Xeon).", "r²SCAN with spin–orbit coupling Fermi sheets at 295 K, with their orbits in a magnetic field, in our DFT code, in which at least one calculation stopped for want of memory: 92 s on 16 vCPUs (Intel Xeon).", "r²SCAN with spin–orbit coupling Fermi sheets at 295 K, with their orbits in a magnetic field, in our DFT code (6 atoms): 73 s on 16 vCPUs (Intel Xeon).", "r²SCAN with spin–orbit coupling Fermi sheets at 295 K, for the sum over their triangles, in our DFT code (6 atoms): 77 s on 16 vCPUs (Intel Xeon)."]}